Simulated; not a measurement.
{"formula": "Ca4LaO(BO3)3", "space_group": "Cm", "property": "point defect", "of": {"defect": "La on Ca's site", "site": ["Ca", "4b", 0.1287, 0.3186, 0.3381]}, "method": {"name": "HSE06 supercell at one k-point, with the atoms held where r²SCAN left them after a search in PBEsol, and corrected for its size", "program": "VASP 6.6.1, with our DFT code for the band gap and the permittivities, and pydefect 0.10.1 for the correction"}, "notes": ["VASP then ran HSE06 on five of the defect's structures and on the perfect cell, with the atoms held. Those are the states that were stable in r²SCAN or might become so, with any other spin that lay lowest in PBEsol but that neither of the two could hold, and the hybrid hasn't tested any other charge. The valence-band top is the perfect cell's highest level, moved by r²SCAN's step from its k-point to the true top, and the gap of 6.1 eV is HSE06's by our DFT code.", "Where La has a partly filled d or f shell, its levels are less sure, since its structures and spins come from semilocal functionals, and a hybrid too can misplace such a shell. Much of the conduction-band bottom lies on La, whose 4f levels r²SCAN misplaces, so the defect's levels are less sure than usual.", "This La has its usual valence at a charge of +1, so at −1 the last electrons may be trapped on the host's atoms beside it. Only the nearest neighbours are listed, so longer bonds may be left out.", "The remaining notes are on the crystal's structure and ground state.", "The gap in r²SCAN is typically 20 to 30% too narrow, by our tests."], "caution": "Some of these results are doubtful; see the notes after them.", "structure": {"cell": {"a": 8.147, "b": 16.047, "c": 3.628, "beta": 101.4}, "sites": [["Ca", "4b", 0, 0.1144, 0], ["Ca", "4b", 0.1287, 0.3186, 0.3381], ["La", "2a", 0.3532, 0, 0.6652], ["B", "2a", 0.7412, 0, 0.3764], ["B", "4b", 0.3128, 0.1958, 0.7578], ["O", "2a", 0.1734, 0, 0.0818], ["O", "2a", 0.5683, 0, 0.279], ["O", "4b", 0.1601, 0.1687, 0.5588], ["O", "4b", 0.322, 0.2707, 0.9453], ["O", "4b", 0.326, 0.4252, 0.4247], ["O", "4b", 0.4554, 0.1485, 0.7631]], "relaxed_in": "r²SCAN", "starting_structure": "a measured one from the Crystallography Open Database"}, "values": {"host_band_gap_eV": 6.06, "stable_charges": null, "transition_levels": [{"charges": "+1/-1", "above_valence_band_eV": null, "below_conduction_band_eV": null}]}, "ground_state": {"method": "r²SCAN", "program": "our DFT code", "energy_above_hull_meV_per_atom": 1, "magnetic_order": "none"}, "notes_on_the_results": {"notes": ["Charges from +1 to −3 were calculated, in a supercell of 72 atoms whose images lie 9.8 Å apart. There, at one mean-value k-point, away from Γ, VASP relaxed 20 defect structures with PBEsol, and then, with r²SCAN, the best at each charge that the defect held. A relaxation stops, often at its first step in the second functional, once it is predicted to gain under 4 meV more in the first or 8 meV in the second, and that gain is counted. One that runs out of steps may have up to 50 meV left. The size correction (after Kumagai and Oba) uses a static permittivity of 8.8 to 14.7 by axis. Of two sites it is on the one that is lowest at a charge of +1, by 0.23 eV in PBEsol. Its other charges were started only there, and on another site its levels may differ.", "The study in r²SCAN has these doubts. At a charge of −1, but for the move of the conduction-band bottom to HSE06's, electrons are bound hardly more deeply than in the perfect crystal, if at all, and may lie on the host. So that charge isn't counted. At a charge of −3, but for the move of the conduction-band bottom to HSE06's, electrons are bound hardly more deeply than in the perfect crystal, if at all, and may lie on the host. So that charge isn't counted. Whether a charge more negative than +1 is stable isn't known, since that turns on an energy that this method can't give. The hybrid ran only on its structures, so a level beside a charge of −1 and −3 isn't settled here either.", "As the Fermi level rises through the gap, the defect's charge seems to go from +1 to −1. (+1/−1) isn't settled, and came out 5.28 eV above the valence-band top and 0.78 eV below the conduction-band bottom. It takes more than one electron at once, but there the charge 0 lies 0.07 eV higher, so near that a negative U isn't shown.", "Counting from the valence-band top, the study from r²SCAN's energies, in the same gap, has (+1/−1) at 5.18 eV; (−1/−3) at 5.93 eV. Not all of that study's levels are settled.", "At a charge of +1, it has 8 O at 2.42 to 2.72 Å and 1 B at 2.85 Å, where Ca had 6 O at 2.33 to 2.56 Å and 1 B at 2.75 Å. At a charge of −1, it has 8 O at 2.38 to 2.80 Å and 1 B at 2.62 Å, where Ca had 6 O at 2.33 to 2.56 Å and 1 B at 2.75 Å (of which 1 B is now 2.96 Å away).", "At a charge of −2, HSE06 leaves a force of 0.8 eV/Å, net of any in the perfect cell, on an atom of a localised state that misses being stable by 0.07 eV, so that state might gain up to some tenths of an eV by relaxing.", "HSE06 often makes so wide a gap too narrow, by a few tenths of an eV or, in the widest, by over 2 eV, so levels may lie further from one edge or both than is given, and one just inside the true gap may be missed."], "on_the_method": {"known_error": "This sort of defect wasn't checked systematically, but donors' levels deeper than 0.1 eV were 0.3 eV from measured ones on average, and anion vacancies' 0.5 eV."}}, "run_times": {"this_property": ["Our DFT code, r²SCAN single point (18 atoms, 48 k-points): 15 s on 4 vCPUs (AMD EPYC).", "Our DFT code, HSE06 single point (18 atoms, 24 k-points): 41 s on 16 vCPUs (AMD EPYC).", "Our DFT code, r²SCAN single point with band energies (18 atoms, 81 k-points, bands at 4 k-points): 18 s on 4 vCPUs (AMD EPYC).", "Our DFT code, r²SCAN DFPT Γ-point phonons, permittivity and Born charges with their ground state (18 atoms, 48 k-points, further k-points of its own for the field's response): 48 s on 16 vCPUs (AMD EPYC).", "pydefect, finite-size charge corrections, 25 runs: 2 to 4 s each on 4 vCPUs, summing to 60 s.", "Its runs, timed or not, include those on the perfect crystal, and the semilocal search for the defect's structures."]}}